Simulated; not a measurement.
{"formula": "Sr2CrWO6", "space_group": "P2_1/c", "property": "electric field gradients and quadrupole couplings", "method": {"name": "r²SCAN+U (U = 1 eV on Cr and 3 eV on W)", "program": "dft", "known_error": "In our tests on 74 crystals, none a known magnet or with a U, 83 quadrupole couplings lay typically 10% from the measured ones, but small ones can be far off, and in four salts with nearly degenerate d orbitals Fe's Mössbauer splittings were mostly 1.6 to 3 times too large."}, "notes": ["The gradients are for atoms at rest. Vzz is the tensor's principal value of largest size. A coupling is the size of eQVzz/h, for the isotope's tabulated quadrupole moment Q (Stone, IAEA, INDC(NDS)-0833, 2021). A site's number counts its element's sites in the structure's order.", "Spin–orbit coupling is left out, which can move the gradients at and beside W. In our tests it moved some heavy elements' by next to nothing, and Bi's in Bi₂Se₃ by over half.", "We haven't compared a gradient at W with measurement, so the known error doesn't cover it.", "The gradients are those of the magnetic state, whose order, uneven filling of the orbitals or slight distortion can give a site a gradient or an asymmetry that the structure's symmetry forbids. Where it makes a site's atoms differ, the largest is given. An NQR line leaves out the hyperfine field of that order, which would split it.", "The remaining notes are on the crystal's structure and ground state.", "The gap in r²SCAN+U may be too narrow, but a U on Mo or W can also open a gap in a crystal that is really a metal.", "The magnetic orders were compared without spin–orbit coupling, which is strong on W, and can change which is lowest.", "r²SCAN+U can choose the wrong magnetic order, or give one to a crystal that really has none."], "caution": "The crystal's structure or ground state is in some doubt; see the notes after the results.", "values": {"sites": {"Sr": {"Vzz_1e21_V_per_m2": -2.28, "asymmetry": 0.36, "isotope": "87Sr", "quadrupole_coupling_size_MHz": 16.8, "highest_NQR_line_MHz": 2.77}, "Cr": {"Vzz_1e21_V_per_m2": 3.22, "asymmetry": 0.43, "isotope": "53Cr", "quadrupole_coupling_size_MHz": 11.7, "highest_NQR_line_MHz": 6.03}, "W": {"Vzz_1e21_V_per_m2": 14.6, "asymmetry": 0.09}, "O1": {"Vzz_1e21_V_per_m2": 5.28, "asymmetry": 0.4, "Vzz_axis": "along its bonds to Cr and W", "isotope": "17O", "quadrupole_coupling_size_MHz": 3.27, "highest_NQR_line_MHz": 0.953}, "O2": {"Vzz_1e21_V_per_m2": 5.04, "asymmetry": 0.53, "Vzz_axis": "along its bonds to Cr and W", "isotope": "17O", "quadrupole_coupling_size_MHz": 3.12, "highest_NQR_line_MHz": 0.892}, "O3": {"Vzz_1e21_V_per_m2": 3.38, "asymmetry": 0.06, "Vzz_axis": "along its bonds to Cr and W", "isotope": "17O", "quadrupole_coupling_size_MHz": 2.09, "highest_NQR_line_MHz": 0.627}}}, "structure": {"cell": {"a": 5.555, "b": 5.527, "c": 9.682, "beta": 125.27}, "sites": [["Sr", "4e", 0.2493, 0.0064, 0.7488], ["Cr", "2a", 0, 0, 0], ["W", "2d", 0.5, 0, 0.5], ["O", "4e", 0.2136, -0.0001, 0.2489], ["O", "4e", 0.256, 0.7407, 0.0193], ["O", "4e", 0.2839, 0.2448, 0.017]], "relaxed_in": "r²SCAN+U (U = 1 eV on Cr and 3 eV on W)", "starting_structure": "a calculated one from the Alexandria database"}, "ground_state": {"method": "r²SCAN+U", "program": "dft", "energy_above_hull_meV_per_atom": 13, "magnetic_order": "ferrimagnetic"}, "notes_on_the_results": {"notes": ["By Löwdin's projections, O1's p orbital along the axis of Vzz holds 1.58 electrons, and the two across it 1.71 each on average; O2's p orbital along the axis of Vzz holds 1.59 electrons, and the two across it 1.71 each on average; O3's p orbital along the axis of Vzz holds 1.60 electrons, and the two across it 1.69 each on average. These counts move charge from anions to cations, so they compare only between sites with like neighbours, and to about 0.03 electron. In our tests an imbalance of under 0.2 electron followed the gradient poorly.", "The remaining notes are on the crystal's structure and ground state.", "The lowest calculated mixture of competing phases rests on the fitted energy of W, with which that metal's compounds are usually off by 0.1 eV for each of its atoms, and seldom by over 0.3. Alloys and other metal-rich compounds of W are left out in r²SCAN+U, and one of them might lower the mixture.", "The electrons with a U may settle in several states, and this is the lowest that a search found in this cell."]}, "run_times": {"this_property": ["r²SCAN+U single point with electric field gradients (20 atoms, 150 k-points, spin-polarised): 33 s on 16 vCPUs (AMD EPYC).", "r²SCAN+U single point (20 atoms, 150 k-points, spin-polarised): 38 s on 16 vCPUs (AMD EPYC).", "Together these used 19 vCPU-minutes."]}}